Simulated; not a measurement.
{"series": "on α-cristobalite SiO₂(101) with 4.9 single silanols per nm²: first a precursor of Al binds at O–H and loses Me as CH₄; and in this step the radical O takes a hydrogen from the grafted group's Me", "what_changes": "the rest of the precursor", "about": "These values are gathered from the members' own records, and the series may have further members that aren't given here. A pair of members is compared in the methods that have both. The methods disagree on it if two put it in opposite orders, each by more than any stated margin, and it's otherwise too close to tell if one is within that margin. Signs are counted likewise. A percentage is null where the mean size is within the margin. Agreement between methods doesn't show that they're right.", "quantities": [{"quantity": "the barrier from the lowest earlier minimum on the surface to the saddle, in eV", "methods_and_checks": ["Plane-wave PAW DFT on slabs in the DFT code, with no zero-point terms. A learned potential proposed the structures, r²SCAN+rVV10 converged them, and any other method is a single point on those. This sort of step hasn't been checked against measurements. Where 17 of our saddles' energies from the gas were set against experiments, mostly for small molecules on silicon and metals, r²SCAN+rVV10 was off by 0.38 eV on average (70% of their mean size), and too low in 16. On the same structures the error was 0.30 eV (55%) in rev-vdW-DF2, 0.28 eV (51%) in RPBE. RPBE has no dispersion term, so can put a state that dispersion binds, as it does a large adsorbed molecule, far too high. The methods' agreement is therefore also counted without it."], "members": [{"member": "AlMe₂(OiPr) monomer", "note": "Its own record lists a doubt. Its radical was aimed by rule, with no wider search.", "r²SCAN+rVV10": 0.05, "HSE06-D3(BJ)": 0.12, "rev-vdW-DF2": 0.0, "RPBE": 0.05, "ωB97M-V": 0.23}, {"member": "AlMe₃ monomer", "note": "Its radical was aimed by rule, with no wider search.", "r²SCAN+rVV10": 0.04, "HSE06-D3(BJ)": 0.05, "rev-vdW-DF2": 0.04, "RPBE": 0.03}], "agreement": {"margin": 0.03, "all methods but RPBE": {"on_each_member's_sign": {"agree": 1, "disagree": 0, "too_close_to_tell": 1}, "on_each_pair's_order": {"agree": 0, "disagree": 1}}, "all methods": {"on_each_member's_sign": {"agree": 0, "disagree": 0, "too_close_to_tell": 2}, "on_each_pair's_order": {"agree": 0, "disagree": 1}}, "HSE06-D3(BJ) against r²SCAN+rVV10": {"on_each_member's_sign": {"agree": 2, "disagree": 0}, "on_each_pair's_order": {"agree": 0, "disagree": 0, "too_close_to_tell": 1}, "mean_difference": 0.04, "mean_absolute_difference_as_percent_of_the_mean_size": 88.9, "mean_absolute_difference_in_changes_between_members_as_percent_of_their_mean_size": null}, "rev-vdW-DF2 against r²SCAN+rVV10": {"on_each_member's_sign": {"agree": 1, "disagree": 0, "too_close_to_tell": 1}, "on_each_pair's_order": {"agree": 0, "disagree": 0, "too_close_to_tell": 1}, "mean_difference": -0.025, "mean_absolute_difference_as_percent_of_the_mean_size": 55.6, "mean_absolute_difference_in_changes_between_members_as_percent_of_their_mean_size": null}, "RPBE against r²SCAN+rVV10": {"on_each_member's_sign": {"agree": 1, "disagree": 0, "too_close_to_tell": 1}, "on_each_pair's_order": {"agree": 0, "disagree": 0, "too_close_to_tell": 1}, "mean_difference": -0.005, "mean_absolute_difference_as_percent_of_the_mean_size": 11.1, "mean_absolute_difference_in_changes_between_members_as_percent_of_their_mean_size": null}}}, {"quantity": "the largest rise on the whole way from the reactants to the products, any desorption included, in eV", "methods_and_checks": ["Plane-wave PAW DFT on slabs in the DFT code, with no zero-point terms. A learned potential proposed the structures, r²SCAN+rVV10 converged them, and any other method is a single point on those. This sort of step hasn't been checked against measurements. Where 17 of our saddles' energies from the gas were set against experiments, mostly for small molecules on silicon and metals, r²SCAN+rVV10 was off by 0.38 eV on average (70% of their mean size), and too low in 16. On the same structures the error was 0.30 eV (55%) in rev-vdW-DF2, 0.28 eV (51%) in RPBE. RPBE has no dispersion term, so can put a state that dispersion binds, as it does a large adsorbed molecule, far too high. The methods' agreement is therefore also counted without it."], "members": [{"member": "AlMe₂(OiPr) monomer", "note": "Its own record lists a doubt. Its radical was aimed by rule, with no wider search.", "r²SCAN+rVV10": 0.23, "HSE06-D3(BJ)": 0.18, "rev-vdW-DF2": 0.26, "RPBE": 0.06, "ωB97M-V": 0.23}, {"member": "AlMe₃ monomer", "note": "Its radical was aimed by rule, with no wider search. The program warned of one of its states in rev-vdW-DF2 and RPBE.", "r²SCAN+rVV10": 0.42, "HSE06-D3(BJ)": 0.33, "rev-vdW-DF2": 0.65, "RPBE": 0.26}], "agreement": {"margin": 0.03, "all methods but RPBE": {"on_each_member's_sign": {"agree": 2, "disagree": 0}, "on_each_pair's_order": {"agree": 1, "disagree": 0}}, "all methods": {"on_each_member's_sign": {"agree": 2, "disagree": 0}, "on_each_pair's_order": {"agree": 1, "disagree": 0}}, "HSE06-D3(BJ) against r²SCAN+rVV10": {"on_each_member's_sign": {"agree": 2, "disagree": 0}, "on_each_pair's_order": {"agree": 1, "disagree": 0}, "mean_difference": -0.07, "mean_absolute_difference_as_percent_of_the_mean_size": 21.5, "mean_absolute_difference_in_changes_between_members_as_percent_of_their_mean_size": 21.1}, "rev-vdW-DF2 against r²SCAN+rVV10": {"on_each_member's_sign": {"agree": 2, "disagree": 0}, "on_each_pair's_order": {"agree": 1, "disagree": 0}, "mean_difference": 0.13, "mean_absolute_difference_as_percent_of_the_mean_size": 40.0, "mean_absolute_difference_in_changes_between_members_as_percent_of_their_mean_size": 105.3}, "RPBE against r²SCAN+rVV10": {"on_each_member's_sign": {"agree": 2, "disagree": 0}, "on_each_pair's_order": {"agree": 1, "disagree": 0}, "mean_difference": -0.165, "mean_absolute_difference_as_percent_of_the_mean_size": 50.8, "mean_absolute_difference_in_changes_between_members_as_percent_of_their_mean_size": 5.3}}}, {"quantity": "the saddle's energy from the gas, in eV", "methods_and_checks": ["Plane-wave PAW DFT on slabs in the DFT code, with no zero-point terms. A learned potential proposed the structures, r²SCAN+rVV10 converged them, and any other method is a single point on those. This sort of step hasn't been checked against measurements. Where 17 of our saddles' energies from the gas were set against experiments, mostly for small molecules on silicon and metals, r²SCAN+rVV10 was off by 0.38 eV on average (70% of their mean size), and too low in 16. On the same structures the error was 0.30 eV (55%) in rev-vdW-DF2, 0.28 eV (51%) in RPBE. RPBE has no dispersion term, so can put a state that dispersion binds, as it does a large adsorbed molecule, far too high. The methods' agreement is therefore also counted without it."], "members": [{"member": "AlMe₂(OiPr) monomer", "note": "Its own record lists a doubt. Its radical was aimed by rule, with no wider search.", "r²SCAN+rVV10": -0.08, "HSE06-D3(BJ)": 0.08, "rev-vdW-DF2": -0.2, "RPBE": -0.04, "ωB97M-V": 0.22}, {"member": "AlMe₃ monomer", "note": "Its radical was aimed by rule, with no wider search.", "r²SCAN+rVV10": -0.49, "HSE06-D3(BJ)": -0.23, "rev-vdW-DF2": -0.67, "RPBE": -0.38}], "agreement": {"margin": 0.03, "all methods but RPBE": {"on_each_member's_sign": {"agree": 1, "disagree": 1}, "on_each_pair's_order": {"agree": 1, "disagree": 0}}, "all methods": {"on_each_member's_sign": {"agree": 1, "disagree": 1}, "on_each_pair's_order": {"agree": 1, "disagree": 0}}, "HSE06-D3(BJ) against r²SCAN+rVV10": {"on_each_member's_sign": {"agree": 1, "disagree": 1}, "on_each_pair's_order": {"agree": 1, "disagree": 0}, "mean_difference": 0.21, "mean_absolute_difference_as_percent_of_the_mean_size": 73.7, "mean_absolute_difference_in_changes_between_members_as_percent_of_their_mean_size": 24.4}, "rev-vdW-DF2 against r²SCAN+rVV10": {"on_each_member's_sign": {"agree": 2, "disagree": 0}, "on_each_pair's_order": {"agree": 1, "disagree": 0}, "mean_difference": -0.15, "mean_absolute_difference_as_percent_of_the_mean_size": 52.6, "mean_absolute_difference_in_changes_between_members_as_percent_of_their_mean_size": 14.6}, "RPBE against r²SCAN+rVV10": {"on_each_member's_sign": {"agree": 2, "disagree": 0}, "on_each_pair's_order": {"agree": 1, "disagree": 0}, "mean_difference": 0.075, "mean_absolute_difference_as_percent_of_the_mean_size": 26.3, "mean_absolute_difference_in_changes_between_members_as_percent_of_their_mean_size": 17.1}}}, {"quantity": "the adsorption energy, in eV", "methods_and_checks": ["Plane-wave PAW DFT on slabs in the DFT code, with no zero-point terms. A learned potential proposed the structures, r²SCAN+rVV10 converged them, and any other method is a single point on those. This sort of step hasn't been checked against measurements. Where 17 of our saddles' energies from the gas were set against experiments, mostly for small molecules on silicon and metals, r²SCAN+rVV10 was off by 0.38 eV on average (70% of their mean size), and too low in 16. On the same structures the error was 0.30 eV (55%) in rev-vdW-DF2, 0.28 eV (51%) in RPBE. RPBE has no dispersion term, so can put a state that dispersion binds, as it does a large adsorbed molecule, far too high. The methods' agreement is therefore also counted without it."], "members": [{"member": "AlMe₂(OiPr) monomer", "note": "Its own record lists a doubt. Its radical was aimed by rule, with no wider search.", "r²SCAN+rVV10": -0.13, "HSE06-D3(BJ)": -0.04, "rev-vdW-DF2": -0.2, "RPBE": -0.09, "ωB97M-V": -0.02}, {"member": "AlMe₃ monomer", "note": "Its radical was aimed by rule, with no wider search.", "r²SCAN+rVV10": -0.53, "HSE06-D3(BJ)": -0.28, "rev-vdW-DF2": -0.7, "RPBE": -0.41}], "agreement": {"margin": 0.03, "all methods but RPBE": {"on_each_member's_sign": {"agree": 1, "disagree": 0, "too_close_to_tell": 1}, "on_each_pair's_order": {"agree": 1, "disagree": 0}}, "all methods": {"on_each_member's_sign": {"agree": 1, "disagree": 0, "too_close_to_tell": 1}, "on_each_pair's_order": {"agree": 1, "disagree": 0}}, "HSE06-D3(BJ) against r²SCAN+rVV10": {"on_each_member's_sign": {"agree": 2, "disagree": 0}, "on_each_pair's_order": {"agree": 1, "disagree": 0}, "mean_difference": 0.17, "mean_absolute_difference_as_percent_of_the_mean_size": 51.5, "mean_absolute_difference_in_changes_between_members_as_percent_of_their_mean_size": 40.0}, "rev-vdW-DF2 against r²SCAN+rVV10": {"on_each_member's_sign": {"agree": 2, "disagree": 0}, "on_each_pair's_order": {"agree": 1, "disagree": 0}, "mean_difference": -0.12, "mean_absolute_difference_as_percent_of_the_mean_size": 36.4, "mean_absolute_difference_in_changes_between_members_as_percent_of_their_mean_size": 25.0}, "RPBE against r²SCAN+rVV10": {"on_each_member's_sign": {"agree": 2, "disagree": 0}, "on_each_pair's_order": {"agree": 1, "disagree": 0}, "mean_difference": 0.08, "mean_absolute_difference_as_percent_of_the_mean_size": 24.2, "mean_absolute_difference_in_changes_between_members_as_percent_of_their_mean_size": 20.0}}}, {"quantity": "the reaction energy, in eV", "methods_and_checks": ["Plane-wave PAW DFT on slabs in the DFT code, with no zero-point terms. A learned potential proposed the structures, r²SCAN+rVV10 converged them, and any other method is a single point on those. This sort of step hasn't been checked against measurements. Where 17 of our saddles' energies from the gas were set against experiments, mostly for small molecules on silicon and metals, r²SCAN+rVV10 was off by 0.38 eV on average (70% of their mean size), and too low in 16. On the same structures the error was 0.30 eV (55%) in rev-vdW-DF2, 0.28 eV (51%) in RPBE. RPBE has no dispersion term, so can put a state that dispersion binds, as it does a large adsorbed molecule, far too high. The methods' agreement is therefore also counted without it."], "members": [{"member": "AlMe₂(OiPr) monomer", "note": "Its own record lists a doubt. Its radical was aimed by rule, with no wider search.", "r²SCAN+rVV10": -0.25, "HSE06-D3(BJ)": -0.07, "rev-vdW-DF2": -0.2, "RPBE": -0.21, "ωB97M-V": -0.02}, {"member": "AlMe₃ monomer", "note": "Its radical was aimed by rule, with no wider search.", "r²SCAN+rVV10": -0.31, "HSE06-D3(BJ)": -0.14, "rev-vdW-DF2": -0.27, "RPBE": -0.29}], "agreement": {"margin": 0.03, "all methods but RPBE": {"on_each_member's_sign": {"agree": 1, "disagree": 0, "too_close_to_tell": 1}, "on_each_pair's_order": {"agree": 1, "disagree": 0}}, "all methods": {"on_each_member's_sign": {"agree": 1, "disagree": 0, "too_close_to_tell": 1}, "on_each_pair's_order": {"agree": 1, "disagree": 0}}, "HSE06-D3(BJ) against r²SCAN+rVV10": {"on_each_member's_sign": {"agree": 2, "disagree": 0}, "on_each_pair's_order": {"agree": 1, "disagree": 0}, "mean_difference": 0.175, "mean_absolute_difference_as_percent_of_the_mean_size": 62.5, "mean_absolute_difference_in_changes_between_members_as_percent_of_their_mean_size": 16.7}, "rev-vdW-DF2 against r²SCAN+rVV10": {"on_each_member's_sign": {"agree": 2, "disagree": 0}, "on_each_pair's_order": {"agree": 1, "disagree": 0}, "mean_difference": 0.045, "mean_absolute_difference_as_percent_of_the_mean_size": 16.1, "mean_absolute_difference_in_changes_between_members_as_percent_of_their_mean_size": 16.7}, "RPBE against r²SCAN+rVV10": {"on_each_member's_sign": {"agree": 2, "disagree": 0}, "on_each_pair's_order": {"agree": 1, "disagree": 0}, "mean_difference": 0.03, "mean_absolute_difference_as_percent_of_the_mean_size": 10.7, "mean_absolute_difference_in_changes_between_members_as_percent_of_their_mean_size": 33.3}}}]}